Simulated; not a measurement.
{"formula": "TaV2", "space_group": "Fd-3m", "property": "the elastic constants, and the bulk, shear and Young's moduli", "method": {"name": "small strains, starting from the crystal as relaxed in rVV10", "program": "VASP 6.6.1", "run_in": "rVV10", "as_run": ["VASP strained the relaxed crystal, in rVV10."], "in_general": "The cell is strained slightly along each independent direction, its atoms are relaxed, and the elastic constants are read from the stresses, in the ground state's own method and magnetic order. The moduli are Hill's means for a dense polycrystal at 0 K. They say how a perfect crystal gives at first, and nothing of when it yields or breaks. Our DFT code, VASP or ABINIT gives the forces and stresses, and our own scripts fit the constants to them. Outside our DFT code they also relax the atoms, and they correct VASP's stress for its cutoff."}, "notes": ["VASP strained the relaxed crystal, in rVV10."], "values": {"bulk_modulus_in_GPa": 199, "shear_modulus_in_GPa": 37, "Young's_modulus_in_GPa": 105}, "structure": {"origin_choice": 2, "cell": {"a": 7.162}, "sites": [["Ta", "8a", 0.125, 0.125, 0.125], ["V", "16d", 0.5, 0.5, 0.5]], "relaxed_in": "rVV10", "starting_structure": "a measured one from the Crystallography Open Database"}, "notes_on_the_results": {"notes": ["Elastic constants in GPa (atoms relaxed under strains of about 2%): C₁₁ = 260, C₁₂ = 168, C₄₄ = 32.2.", "A polycrystal, by Hill's mean: bulk modulus 199 GPa, shear modulus 37.2 GPa, Young's modulus 105 GPa, Poisson's ratio 0.41."]}, "run_times": {"this_calculation": ["The learned potential PET-OMat, finite-difference Hessian to precondition DFT's relaxation, 2 runs (6 atoms): 7 s each on 4 vCPUs (Intel Xeon).", "VASP, rVV10 relaxation in a fixed cell for the elastic constants, 2 runs (6 atoms, 14×14×14 k-mesh, 3 steps): 10 to 16 min each on 16 vCPUs (Intel Xeon).", "Together these used 7.0 vCPU-hours."]}}